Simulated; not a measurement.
{"formula": "Ce3V2N6", "space_group": "I4/mmm", "property": "band gap", "method": {"name": "HSE06, without phonons or spin–orbit coupling", "program": "dft", "known_error": "In our tests HSE06 left no gap in two magnets that are measured to have one of about 1 eV or more."}, "notes": ["The calculation keeps the crystal's symmetry, so it could miss a gap that needs orbitals or charges to order, or atoms to pair.", "The remaining notes are on the crystal's structure and ground state.", "r²SCAN leaves the 4f electron of trivalent Ce at the Fermi level, which can make an insulator a metal. A partly filled 4f shell has several states in r²SCAN, and a calculation can end in one that is up to 0.1 eV per atom above the lowest.", "r²SCAN can give a metal moments that are too large, or that the real one lacks, and can choose the wrong order."], "caution": "The crystal's structure or ground state is in some doubt; see the notes after the results.", "structure": {"cell": {"a": 3.827, "c": 19.326}, "sites": [["Ce", "2a", 0, 0, 0], ["Ce", "4e", 0, 0, 0.1797], ["V", "4e", 0, 0, 0.3992], ["N", "4e", 0, 0, 0.3038], ["N", "8g", 0, 0.5, 0.0833]], "relaxed_in": "r²SCAN", "starting_structure": "a calculated one from the Alexandria database"}, "values": {"band_gap_eV": 0.0, "sizes_of_the_largest_moments_within_atomic_spheres_μB": {"Ce": 0.88}}, "ground_state": {"method": "r²SCAN", "program": "dft", "energy_above_hull_meV_per_atom": 0, "band_gap_eV": 0.0, "magnetic_order": "antiferromagnetic", "kind_of_order_is_decided_in_this_method": false}, "notes_on_the_results": {"notes": ["The remaining notes are on the crystal's structure and ground state.", "The magnetic order is undecided, since the lowest states are too close to rank with confidence."]}, "run_times": {"this_property": ["HSE06 single point with band energies, 2 runs (22 atoms, 50 k-points, bands at 14 k-points, spin-polarised): 31 to 35 min each on 16 vCPUs (Intel Xeon).", "PBEsol+U single point, 7 runs (22 atoms, 16 k-points, spin-polarised): 36 s to 1.7 min each on 4 vCPUs (Intel Xeon), summing to 6.5 min.", "PBEsol+U search for the lowest filling of the orbitals (22 atoms, 16 k-points, spin-polarised, light settings): 18 min on 4 vCPUs (Intel Xeon).", "Together these used 19 vCPU-hours."]}}